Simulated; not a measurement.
{"formula": "SrAgGa2", "space_group": "R-3m", "property": "optical response and colour of a metal", "method": {"name": "r²SCAN", "program": "dft", "known_error": "In our tests on 21 metals, its reflectance near 633 nm missed the measured one by 4 percentage points in the median, but by 19 to 28 in copper, TiN and AuAl₂, and in an earlier test by 38 in VN."}, "notes": ["The spectrum is that of independent particles, without local fields or spin–orbit coupling. The free electrons' damping isn't calculated, but taken as 0.1 eV. The transitions between bands are smeared by 0.1 eV, and their lifetimes, which would smooth peaks and dips, are left out.", "A reflectance is a flat surface's at normal incidence, and the colour is that of its mirror reflection in daylight. They and ε are means over polarisations. The film is free-standing and has that mean ε, and the sunlight is AM1.5G. The sphere is far smaller than the wavelength, and a value for a range is a mean over photon energy. The dip is the lowest clear local minimum from 390 to 750 nm, and its place is only rough.", "r²SCAN puts the filled d bands of Ag too high, so any transitions from them begin too low, in a true metal by some tenths of an eV.", "The lowest plasmon is taken as the first energy at which ε₁ rises through zero with an ε₂ under 2, or under 5 if that zero is sharp. The strongest peak of energy loss can lie far higher. Over 8 eV ε₁ often grazes zero, so the plasmon can be many eV wide, and another zero could have counted. Its energy hasn't been tested against measurement."], "values": {"unscreened_plasma_energy_of_free_electrons_eV": 4.73, "least_unscreened_plasma_energy_over_polarisations_eV": 2.54, "polarisation_of_plasmon_and_onset": "across c", "lowest_plasmon_eV": 11.73, "interband_onset_eV": null, "reflectance_percent": {"450 nm": 39, "550 nm": 45, "633 nm": 50, "650 nm": 51}, "permittivity_at_633_nm": {"ε1": -4.6, "ε2": 9.5}, "dip_in_reflectance": {"wavelength_nm": 470, "reflectance_percent": 37}, "interband_ε2": {"0.5 eV": 38, "0.75 eV": 52, "1 eV": 25, "1.25 eV": 16, "1.5 eV": 13, "2 eV": 9.0, "3 eV": 9.4, "5 eV": 4.9}, "plasmonic_quality_−ε1/ε2_at_633_nm": 0.48, "colour_CIELAB": {"L*": 73, "a*": 3, "b*": 7, "C*": 7}, "sunlight_absorbed_by_an_opaque_piece_percent": 42, "daylight_through_a_10_nm_film_percent": 45, "width_of_hyperbolic_range_eV": 0.0, "absorption_of_a_small_sphere_in_water_um2_per_um3": {"400 to 700 nm": 21, "700 to 1350 nm": 8.1}, "mean_interband_ε2_from_800_to_2500_nm": 30}, "structure": {"cell": {"a": 4.422, "c": 16.997}, "sites": [["Sr", "3a", 0, 0, 0], ["Ag", "3b", 0, 0, 0.5], ["Ga", "6c", 0, 0, 0.2087]], "relaxed_in": "r²SCAN", "starting_structure": "a calculated one from the Alexandria database"}, "ground_state": {"method": "r²SCAN", "program": "dft", "energy_above_hull_meV_per_atom": 100, "magnetic_order": "none"}, "notes_on_the_results": {"notes": ["The free electrons' plasma energy is 4.73 eV (5.5 across c and 2.5 along c). The plasmon is given for light polarised across c, where the crystal conducts best. That polarisation's ε₁ first rises through zero at 2.62 eV, but with an ε₂ of 9.5 that is too damped to count as a plasmon. The lowest zero that is sharp, or has little loss, is the plasmon at 11.73 eV.", "Up to 8 eV, the mean ε₂ of the transitions between bands has local peaks of 57 at 0.7 eV and 12 at 3.3 eV. For light polarised across c, the ε₂ of the transitions between bands is already over 1 at 0.3 eV, the lowest energy that is looked at, so no onset is given. A clear window, in which it stays under 1 just above the plasmon, is looked for only where the plasmon lies under 5 eV.", "At 633 nm, by axis, ε is −8.0 + 12i across c and 2.1 + 5.2i along c. Depending on the polarisation, it reflects 62% across c and 25% along c, a contrast of 37 points.", "Between 0.5 and 5 eV, a small sphere of it in water absorbs with its most prominent peak at 2.48 eV, where its cross-section for each volume is 25 μm² per μm³ and ε is −1.9 + 8.6i for the polarisation that absorbs most. By 5 eV that cross-section has risen further, to 114. The sphere's plasmon needs ε₁ near −3.5 and a small ε₂.", "From 2.77 eV to 4.62 eV, ε₁ is negative for one polarisation and positive for another, and that is the widest of several such stretches. But to count as hyperbolic it has to be larger in size than ε₂ in both, and no such range is 0.05 eV wide. Within that stretch it comes nearest at 3.47 eV, where ε is −6.6 + 11i across c and 7.3 + 11i along c."]}, "run_times": {"this_property": ["r²SCAN single point with independent-particle optics (4 atoms, 700 k-points, 175-point k-mesh for the optics, 61 bands, k·p interpolation between the k-points): 36 s on 4 vCPUs (Intel Xeon)."]}}